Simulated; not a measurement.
{"material": "amorphous Mg₀.₅Si₀.₅O₁.₀₉N₀.₂₇ on GaN", "family": "amorphous insulators on GaN and silicon carbide", "design": {"channel": "GaN", "host": "Mg", "guest": "Si", "share": 0.5, "nitrogen": 0.2}, "what": "one cell of amorphous Mg₀.₅Si₀.₅O₁.₀₉N₀.₂₇", "formula": "Mg26N14O57Si26", "method": "Quenched from the melt with the learned potential PET-MAD, which also gave the vibrations, and relaxed with its cell in r²SCAN (our DFT code). The gap with vibrations is from one snapshot, so its difference from the gap at rest is noisy. A gap is at Γ. It passes over one filled level for every 20 anions, and up to as many empty ones that are spread over fewer than ten atoms. The optical permittivity is from r²SCAN in VASP.", "check_against_measurements": {"summary": "Barriers for holes were compared with 18 photoemission values from three groups, mostly of simple oxides on GaN. A change of insulator within one group's values was 0.63 eV off, against 1.03 eV for predicting no change, but among the metal oxides alone it was hardly better than predicting no change. Barriers for electrons failed the same check (1.6 eV off, no better than no change), and oxynitrides, the interface's own dipole and the other properties are unchecked.", "properties": {"barrier for holes": {"bar": "missed, with an error in a change of 0.63 eV, where 0.5 was allowed and predicting no change gives 1.03", "least_change_taken_as_resolved": "0.65 eV"}}, "failed": {"barrier for electrons": "an error in a change of 1.63 eV, against a bar of 0.50 and 1.60 for predicting no change"}}, "known_limit": "Against 12 measured cases on GaN and SiC, ten of this method's conduction edges were within about 0.8 eV, as often high as low. MgO's was about 3 eV too low, and that of an oxide of Al and Ti 1.5 eV too high. So a change in the barrier for electrons between insulators was no better than predicting none.", "caveats": ["By our own rule, a cell is partly crystallised if its cations' strongest Bragg peak is over half a perfect crystal's. Glassy ones have 0.15 to 0.4 of it, and some lie between.", "The hybrid's gaps of these glasses can miss those of real films by about 2 eV either way. Silica's is 9.9 eV against a measured 8.9 (Afanas'ev and Stesmans, 2000), and MgO's barriers on GaN are 2.3 eV for holes and 0.1 for electrons, against a measured 1.2 and 2.8 (Supardan and colleagues, 2019)."], "quench_ps": 14.7, "partly_crystallised": false, "density_g_cm3": 2.753, "optical_permittivity_zz": 2.752, "gap_ev": {"r2scan": 3.824, "hse06": 4.771, "dielectric_dependent_pbe0": 6.536, "dielectric_dependent_pbe0_with_vibrations": 6.312}, "cations": {"Mg": {"anions_around": 4.654, "median_bond_angstrom": 2.05}, "Si": {"anions_around": 4.0, "median_bond_angstrom": 1.655}}, "largest_force_left_ev_angstrom": 0.032, "structure_from_learned_potential": {"lattice_angstrom": [[11.448, 0.0, 0.0], [0.0, 11.448, 0.0], [0.0, 0.0, 11.448]], "sites_fractional": [["Si", 0.8207, 0.1989, 0.9456], ["O", 0.3411, 0.2866, 0.8094], ["N", 0.5482, 0.005, 0.1261], ["O", 0.2405, 0.6663, 0.3283], ["O", 0.704, 0.552, 0.0376], ["O", 0.6301, 0.5608, 0.7881], ["O", 0.1287, 0.6124, 0.133], ["Si", 0.8725, 0.3325, 0.5047], ["N", 0.4489, 0.2406, 0.5786], ["Si", 0.0687, 0.9478, 0.4807], ["O", 0.839, 0.0108, 0.6751], ["N", 0.7378, 0.9524, 0.2892], ["N", 0.4526, 0.1672, 0.9838], ["N", 0.4984, 0.9621, 0.8904], ["Mg", 0.1749, 0.2316, 0.8454], ["O", 0.3333, 0.3608, 0.0457], ["Si", 0.6827, 0.7396, 0.4682], ["Mg", 0.4001, 0.9082, 0.723], ["Si", 0.2404, 0.8593, 0.0829], ["Si", 0.8639, 0.6401, 0.2859], ["O", 0.0605, 0.6065, 0.7887], ["Si", 0.392, 0.3333, 0.6787], ["Si", 0.604, 0.033, 0.258], ["Mg", 0.5348, 0.0898, 0.5569], ["Si", 0.2241, 0.8026, 0.3584], ["Si", 0.998, 0.0548, 0.3095], ["Mg", 0.0486, 0.0357, 0.9761], ["O", 0.7661, 0.5396, 0.25], ["O", 0.4672, 0.7583, 0.7806], ["Mg", 0.0172, 0.7311, 0.07], ["Mg", 0.6671, 0.9695, 0.9933], ["Mg", 0.1175, 0.3147, 0.3191], ["O", 0.693, 0.1387, 0.9686], ["O", 0.8787, 0.7134, 0.6947], ["Si", 0.7665, 0.1217, 0.625], ["Si", 0.8396, 0.8944, 0.1865], ["Mg", 0.9808, 0.5484, 0.4907], ["O", 0.8538, 0.4603, 0.5769], ["O", 0.0027, 0.4324, 0.9633], ["O", 0.7813, 0.3203, 0.3976], ["Si", 0.9239, 0.6456, 0.8105], ["O", 0.0116, 0.3585, 0.4652], ["Mg", 0.3922, 0.5317, 0.3298], ["N", 0.8724, 0.7498, 0.188], ["Si", 0.653, 0.5121, 0.1647], ["O", 0.585, 0.7684, 0.0005], ["Mg", 0.2049, 0.4596, 0.0835], ["N", 0.8689, 0.2718, 0.0686], ["O", 0.6426, 0.6625, 0.5767], ["N", 0.1295, 0.8168, 0.4731], ["Si", 0.1903, 0.9925, 0.7102], ["Mg", 0.468, 0.6669, 0.0659], ["O", 0.1309, 0.0301, 0.37], ["Mg", 0.8942, 0.3648, 0.7359], ["Mg", 0.6143, 0.3173, 0.3409], ["O", 0.527, 0.575, 0.2013], ["O", 0.8012, 0.9053, 0.0531], ["O", 0.0945, 0.2083, 0.9939], ["O", 0.1405, 0.5613, 0.5522], ["Si", 0.5275, 0.4902, 0.8469], ["O", 0.9803, 0.1907, 0.2951], ["O", 0.079, 0.3609, 0.1605], ["Mg", 0.8151, 0.4441, 0.9597], ["Mg", 0.7568, 0.7275, 0.0172], ["O", 0.2182, 0.4646, 0.2927], ["O", 0.0859, 0.0118, 0.6076], ["O", 0.797, 0.682, 0.4087], ["O", 0.2106, 0.5087, 0.9138], ["Mg", 0.7829, 0.8553, 0.693], ["Mg", 0.4899, 0.635, 0.654], ["Si", 0.4441, 0.0239, 0.0211], ["O", 0.5353, 0.3607, 0.9104], ["O", 0.4933, 0.9157, 0.5763], ["O", 0.3124, 0.9824, 0.0626], ["O", 0.4619, 0.4523, 0.7193], ["Si", 0.3696, 0.3038, 0.4685], ["O", 0.5664, 0.7829, 0.3962], ["O", 0.7947, 0.3048, 0.8555], ["Mg", 0.1525, 0.7236, 0.6418], ["O", 0.9084, 0.1012, 0.8935], ["Si", 0.5571, 0.8223, 0.8713], ["N", 0.2929, 0.3926, 0.5765], ["O", 0.6894, 0.8461, 0.8274], ["Si", 0.0119, 0.3089, 0.0509], ["O", 0.3166, 0.7507, 0.0313], ["O", 0.3444, 0.8693, 0.4013], ["O", 0.2106, 0.8595, 0.2262], ["Si", 0.4818, 0.8924, 0.4373], ["O", 0.7205, 0.0824, 0.4911], ["Si", 0.7861, 0.9692, 0.4301], ["O", 0.4559, 0.3739, 0.3791], ["N", 0.5037, 0.0254, 0.3726], ["Mg", 0.9695, 0.1014, 0.7295], ["N", 0.8674, 0.23, 0.6144], ["O", 0.6555, 0.1694, 0.2534], ["Mg", 0.5948, 0.2172, 0.0938], ["O", 0.7425, 0.8625, 0.5186], ["O", 0.39, 0.5927, 0.4963], ["N", 0.0772, 0.3582, 0.7586], ["O", 0.4451, 0.5675, 0.9286], ["N", 0.9967, 0.5883, 0.3264], ["O", 0.9596, 0.9833, 0.1927], ["O", 0.1123, 0.8739, 0.0219], ["O", 0.274, 0.2259, 0.3956], ["Mg", 0.7514, 0.5712, 0.6721], ["Mg", 0.5694, 0.1335, 0.8428], ["Si", 0.2828, 0.5452, 0.5741], ["Mg", 0.3068, 0.648, 0.8699], ["O", 0.2967, 0.6236, 0.6929], ["Mg", 0.3136, 0.06, 0.3594], ["O", 0.1231, 0.0674, 0.8118], ["N", 0.9332, 0.9822, 0.4264], ["Si", 0.133, 0.5803, 0.2712], ["O", 0.6421, 0.1329, 0.6909], ["O", 0.9097, 0.7041, 0.9363], ["Si", 0.092, 0.4726, 0.8503], ["Si", 0.4066, 0.299, 0.949], ["Mg", 0.1204, 0.3759, 0.5942], ["O", 0.8554, 0.5215, 0.807], ["O", 0.2124, 0.8551, 0.735], ["Mg", 0.8243, 0.2533, 0.2402], ["O", 0.6354, 0.3714, 0.1756], ["O", 0.3122, 0.0484, 0.6778]]}, "structure_after_r2scan": {"lattice_angstrom": [[11.238, -0.052, 0.243], [-0.052, 11.611, -0.023], [0.243, -0.023, 11.426]], "sites_fractional": [["Si", 0.8199, 0.1976, 0.9458], ["O", 0.345, 0.282, 0.8093], ["N", 0.5461, 0.0091, 0.1347], ["O", 0.2421, 0.6615, 0.3239], ["O", 0.7055, 0.5549, 0.0412], ["O", 0.6303, 0.563, 0.7938], ["O", 0.1313, 0.6095, 0.1267], ["Si", 0.8706, 0.3333, 0.5044], ["N", 0.4548, 0.2496, 0.5758], ["Si", 0.0763, 0.9478, 0.4755], ["O", 0.8413, 0.0148, 0.6716], ["N", 0.742, 0.9565, 0.2888], ["N", 0.4525, 0.1658, 0.9888], ["N", 0.4939, 0.9584, 0.9008], ["Mg", 0.1727, 0.237, 0.8423], ["O", 0.3252, 0.3524, 0.0459], ["Si", 0.6831, 0.7438, 0.4717], ["Mg", 0.3956, 0.8975, 0.731], ["Si", 0.2356, 0.8605, 0.0828], ["Si", 0.8627, 0.6419, 0.2872], ["O", 0.0643, 0.6038, 0.7917], ["Si", 0.3949, 0.3385, 0.6792], ["Si", 0.6058, 0.0356, 0.2641], ["Mg", 0.4996, 0.0817, 0.5745], ["Si", 0.2227, 0.7964, 0.3521], ["Si", 0.0081, 0.0501, 0.3042], ["Mg", 0.0474, 0.0372, 0.9727], ["O", 0.7579, 0.5466, 0.2553], ["O", 0.4633, 0.7553, 0.7937], ["Mg", 0.0209, 0.7299, 0.0672], ["Mg", 0.6691, 0.9663, 0.998], ["Mg", 0.1192, 0.3148, 0.3148], ["O", 0.6918, 0.1332, 0.9691], ["O", 0.8869, 0.7142, 0.6958], ["Si", 0.7621, 0.1196, 0.6215], ["Si", 0.8443, 0.8943, 0.185], ["Mg", 0.9805, 0.5496, 0.4894], ["O", 0.8502, 0.46, 0.5768], ["O", 0.9984, 0.43, 0.9646], ["O", 0.7843, 0.3216, 0.3959], ["Si", 0.9255, 0.6444, 0.8115], ["O", 0.0133, 0.3586, 0.4628], ["Mg", 0.3905, 0.5328, 0.3274], ["N", 0.8732, 0.7509, 0.1889], ["Si", 0.6493, 0.5141, 0.1682], ["O", 0.5859, 0.7705, 0.0066], ["Mg", 0.2029, 0.4579, 0.0787], ["N", 0.8644, 0.2642, 0.0711], ["O", 0.6423, 0.6685, 0.5827], ["N", 0.1329, 0.8167, 0.4742], ["Si", 0.1988, 0.0002, 0.6998], ["Mg", 0.4634, 0.6686, 0.0707], ["O", 0.1429, 0.0259, 0.3604], ["Mg", 0.8871, 0.3661, 0.7345], ["Mg", 0.6168, 0.3206, 0.3435], ["O", 0.5211, 0.5773, 0.2024], ["O", 0.8062, 0.9045, 0.0525], ["O", 0.0945, 0.2093, 0.9937], ["O", 0.14, 0.5627, 0.5537], ["Si", 0.5246, 0.4909, 0.8519], ["O", 0.9893, 0.1842, 0.294], ["O", 0.0704, 0.3626, 0.161], ["Mg", 0.8104, 0.4432, 0.9606], ["Mg", 0.7577, 0.7269, 0.0254], ["O", 0.2172, 0.4635, 0.2853], ["O", 0.0986, 0.0207, 0.5968], ["O", 0.8007, 0.685, 0.4141], ["O", 0.2122, 0.5008, 0.9073], ["Mg", 0.7903, 0.8575, 0.6921], ["Mg", 0.4851, 0.6417, 0.6569], ["Si", 0.4427, 0.0254, 0.0312], ["O", 0.5342, 0.3622, 0.911], ["O", 0.4774, 0.8931, 0.5748], ["O", 0.3084, 0.9846, 0.0817], ["O", 0.4596, 0.4571, 0.7245], ["Si", 0.3722, 0.308, 0.4691], ["O", 0.5728, 0.7823, 0.3927], ["O", 0.7916, 0.3043, 0.8605], ["Mg", 0.1524, 0.7279, 0.6408], ["O", 0.9112, 0.1046, 0.8884], ["Si", 0.5553, 0.8227, 0.8786], ["N", 0.2952, 0.3972, 0.5799], ["O", 0.688, 0.8497, 0.8259], ["Si", 0.0081, 0.3078, 0.0519], ["O", 0.3162, 0.7563, 0.0281], ["O", 0.3494, 0.8614, 0.3761], ["O", 0.1902, 0.844, 0.2219], ["Si", 0.4789, 0.8854, 0.4341], ["O", 0.7289, 0.0846, 0.4862], ["Si", 0.7896, 0.9701, 0.4289], ["O", 0.4565, 0.38, 0.3764], ["N", 0.5045, 0.0229, 0.3832], ["Mg", 0.971, 0.1104, 0.7225], ["N", 0.8602, 0.2329, 0.614], ["O", 0.6554, 0.1716, 0.2568], ["Mg", 0.5958, 0.2194, 0.0978], ["O", 0.7424, 0.8659, 0.5201], ["O", 0.392, 0.5949, 0.4933], ["N", 0.0726, 0.357, 0.756], ["O", 0.4406, 0.5656, 0.9384], ["N", 0.9949, 0.5881, 0.3241], ["O", 0.967, 0.9833, 0.1866], ["O", 0.113, 0.8757, 0.0138], ["O", 0.2781, 0.2274, 0.3979], ["Mg", 0.7515, 0.5752, 0.6729], ["Mg", 0.5689, 0.1227, 0.8467], ["Si", 0.2835, 0.5478, 0.5756], ["Mg", 0.3068, 0.6466, 0.874], ["O", 0.2969, 0.6294, 0.6926], ["Mg", 0.3225, 0.0658, 0.3477], ["O", 0.1296, 0.0748, 0.8023], ["N", 0.9405, 0.9775, 0.4217], ["Si", 0.1337, 0.5786, 0.2655], ["O", 0.6315, 0.1197, 0.6885], ["O", 0.9109, 0.704, 0.9371], ["Si", 0.0901, 0.4695, 0.8479], ["Si", 0.4062, 0.2937, 0.9499], ["Mg", 0.1193, 0.3774, 0.5907], ["O", 0.8545, 0.5224, 0.8072], ["O", 0.212, 0.8641, 0.7275], ["Mg", 0.83, 0.2406, 0.2456], ["O", 0.6317, 0.3753, 0.1764], ["O", 0.3307, 0.0475, 0.6707]]}, "run_times": ["r²SCAN and HSE06 on the channel's crystal in our DFT code (4 atoms): 11 s on 16 vCPUs (Intel Xeon).", "melt, quench and vibrations of the glass with PET-MAD, 6 runs (123 atoms): 3,328 to 4,312 s each on 4 vCPUs (AMD EPYC).", "r²SCAN relaxation of the glass in our DFT code, 6 runs (123 atoms): 94 to 360 s each on 16 vCPUs (AMD EPYC, Intel Xeon).", "levels of the glass in our DFT code, once with HSE06 and twice with dielectric-dependent PBE0, 6 runs (123 atoms): 238 to 524 s each on 16 vCPUs (AMD EPYC, Intel Xeon).", "melt and quench of the insulator on the channel with PET-MAD, 10 runs (309 atoms): 754 to 1,871 s each on 16 vCPUs (AMD EPYC, Intel Xeon).", "r²SCAN relaxation of the stack in our DFT code, 10 runs (399 atoms): 412 to 1,159 s each on 16 vCPUs (AMD EPYC, Intel Xeon)."]}